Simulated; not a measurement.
{"formula": "Sc2IrCuIn4", "space_group": "Amm2", "property": "electric field gradients and quadrupole couplings", "method": {"name": "r²SCAN", "program": "dft", "known_error": "These runs use's own PAW data, which differ from the ground state's."}, "notes": ["The gradients are for atoms at rest. Vzz is the tensor's principal value of largest size. A coupling is the size of eQVzz/h, for the isotope's tabulated quadrupole moment Q (Stone, IAEA, INDC(NDS)-0833, 2021). A site's number counts its element's sites in the structure's order.", "Spin–orbit coupling is left out, which can move the gradients at and beside Ir and In. In our tests it moved some heavy elements' by next to nothing, and Bi's in Bi₂Se₃ by over half."], "caution": "Some of these results are doubtful; see the notes after them.", "values": {"sites": {"Sc1": {"Vzz_1e21_V_per_m2": 4.74, "asymmetry": 0.85, "isotope": "45Sc", "quadrupole_coupling_size_MHz": 25.2, "highest_NQR_line_MHz": 4.99}, "Sc2": {"Vzz_1e21_V_per_m2": 2.43, "asymmetry": 0.66, "isotope": "45Sc", "quadrupole_coupling_size_MHz": 12.9, "highest_NQR_line_MHz": 2.64}, "Ir": {"Vzz_1e21_V_per_m2": 12.5, "asymmetry": 0.44, "Vzz_axis": "along a", "isotope": "191Ir", "quadrupole_coupling_size_MHz": 247, "highest_NQR_line_MHz": 127}, "Cu": {"Vzz_1e21_V_per_m2": 2.5, "asymmetry": 0.6, "isotope": "63Cu", "quadrupole_coupling_size_MHz": 13.3, "highest_NQR_line_MHz": 7.03}, "In1": {"Vzz_1e21_V_per_m2": 12.1, "asymmetry": 0.16, "isotope": "115In", "quadrupole_coupling_size_MHz": 225, "highest_NQR_line_MHz": 37.5}, "In2": {"Vzz_1e21_V_per_m2": -6.16, "asymmetry": 0.92, "isotope": "115In", "quadrupole_coupling_size_MHz": 115, "highest_NQR_line_MHz": 17.8}}}, "structure": {"cell": {"a": 7.471, "b": 4.215, "c": 10.148}, "sites": [["Sc", "2a", 0, 0, 0], ["Sc", "2b", 0.5, 0, 0.1475], ["Ir", "2a", 0, 0, 0.2947], ["Cu", "2b", 0.5, 0, 0.8615], ["In", "4c", 0.2054, 0, 0.7133], ["In", "4c", 0.3043, 0, 0.439]], "relaxed_in": "r²SCAN", "starting_structure": "a calculated one from the Open Quantum Materials Database"}, "ground_state": {"method": "r²SCAN", "program": "dft", "energy_above_hull_meV_per_atom": 51, "magnetic_order": "none"}, "notes_on_the_results": {"notes": ["By Löwdin's projections in the DFT code, Ir's d orbitals hold 8.22 electrons, and dxy + dx²−y² − (dxz + dyz)/2 − dz² is +0.08, with z along the axis of Vzz. These counts move charge from anions to cations, so they compare only between sites with like neighbours, and to about 0.03 electron. A positive imbalance makes Vzz more positive, but uneven p orbitals, which aren't counted, often outweigh it.", "The gradient at Ir is less sure than the known error says.", "At Sc1, Sc2, Cu, In1 and In2, a coarser mesh of k-points may change the gradient by up to a quarter, or by 0.04 × 10²¹ V/m² where it is small.", "Where the asymmetry is near 1, Vzz's sign and axis say little."]}, "run_times": {"this_property": ["r²SCAN single point with electric field gradients (8 atoms, 2,520 k-points): 98 s on 4 vCPUs (Intel Xeon).", "r²SCAN single point with electric field gradients on a coarser k-mesh as a check (8 atoms, 1,344 k-points): 1.8 min on 4 vCPUs (Intel Xeon).", "r²SCAN single point (8 atoms, 540 k-points): 46 s on 4 vCPUs (Intel Xeon).", "Together these used 17 vCPU-minutes."]}}